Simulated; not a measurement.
{"formula": "SrFeAuP", "space_group": "P4/nmm", "property": "relaxed structure and formation energy", "method": {"name": "r²SCAN", "program": "dft", "known_error": "On magnetic metals in our tests, it missed measured formation enthalpies by 0.08 eV per atom and volumes by 2% on average. Its competing phases and elements may have used any of our builds. Put on one zero, their energies agreed within 0.13 meV per atom in nine of ten, but about one magnetic run in fifty ended in another state."}, "notes": ["A learned potential took the relaxation's first steps, and DFT finished it. No distortion of lower symmetry was looked for, except any that an order of spins or orbitals brings, so the crystal may be unstable against one.", "The values with spin–orbit coupling rest on a further run, with no atom moved and the spins started along c. All the others leave it out.", "The hull is built from a list of measured and predicted phases of these elements, in the same method. Most of those were relaxed by a learned potential and then loosely by DFT, which in a few left the potential's cell as it was.", "In our tests the cohesive energies of 22 transition metals missed by 0.4 eV per atom on average, and a compound carries its elements' errors in proportion.", "The states at the Fermi level are averaged over about 0.1 eV.", "Our list of phases has no other structure of this formula, so none was compared.", "r²SCAN puts the magnetic metals Cr, Fe and Co too low in energy beside many of their compounds, so one that has been made can seem unstable, most of all where that element is among its competing phases. In our tests, the formation energies of CoSb, Co₂P, Zr₂Co, HfCo₂, FeGe, FeSi and Cr₃Si lay about 0.1 to 0.2 eV per atom above measured ones, but those of Pt's alloys with Cr or Fe (CrPt₃, FePt, FePt₃ and Fe₃Pt) lay about as far below.", "In square sheets of Fe in tetrahedra, r²SCAN gives moments that are too large, and often a gap. Real crystals with such sheets are mostly metals, with smaller moments or, as in FeSe and LiFeAs, no magnetic order.", "r²SCAN can give a metal moments that are too large, or that the real one lacks, and can choose the wrong order."], "caution": "Some of these results are doubtful; see the notes after them.", "values": {"formation_energy_eV_per_atom": -0.733, "energy_above_hull_meV_per_atom": 57, "cohesive_energy_eV_per_atom": 4.05, "band_gap_eV": 0.0, "states_at_fermi_level_per_eV_per_atom": 0.33, "unenhanced_sommerfeld_coefficient_mJ_per_K2_per_mol_of_atoms": 0.77, "density_g_per_cm3": 7.52, "volume_Å3_per_atom": 20.51, "magnetic_order": "antiferromagnetic", "kind_of_order_is_decided_in_this_method": true, "net_moment_μB_per_formula_unit": 0.0, "formation_energy_with_spin_orbit_eV_per_atom": -0.735, "band_gap_with_spin_orbit_eV": 0.0, "states_at_fermi_level_with_spin_orbit_per_eV_per_atom": 0.3, "dimensions_of_bonding": 3, "is_polar": false, "nearest_neighbours_Å": {"Fe–P": 2.32, "Au–Au": 2.75, "Sr–P": 3.16}, "neighbours": {"Sr": "4 P at 3.16 Å and 4 Au at 3.25 Å", "Fe": "4 P at 2.32 Å and 4 Fe at 2.75 Å [FeP₄ tetrahedron, angles 107 to 114°]", "Au": "4 Au at 2.75 Å and 4 Sr at 3.25 Å", "P": "4 Fe at 2.32 Å and 4 Sr at 3.16 Å [PFe₄Sr₄ square antiprism]"}, "shortest_distances_of_other_pairs_Å": {"Sr–Fe": 3.44, "Sr–Sr": 3.88}, "lowest_mixture_of_other_formulas": [{"formula": "SrFe2P2", "space_group": "I4/mmm", "share_of_atoms": 0.625, "formation_energy_eV_per_atom": -0.789, "structure_is_from": "the Materials Project"}, {"formula": "SrAu2", "space_group": "Imma", "share_of_atoms": 0.375, "formation_energy_eV_per_atom": -0.793, "structure_is_from": "the Materials Project"}], "energy_above_that_mixture_meV_per_atom": 57}, "structure": {"origin_choice": 2, "cell": {"a": 3.883, "c": 10.886}, "sites": [["Sr", "2c", 0.25, 0.25, 0.2604], ["Fe", "2a", 0.75, 0.25, 0], ["Au", "2b", 0.75, 0.25, 0.5], ["P", "2c", 0.25, 0.25, 0.8837]], "relaxed_in": "r²SCAN", "before_relaxation": {"source": "a calculated one from the Alexandria database", "space_group": "P4/nmm", "origin_choice": 2, "cell": {"a": 3.871, "c": 10.752}, "sites": [["Sr", "2c", 0.25, 0.25, 0.2515], ["Fe", "2a", 0.75, 0.25, 0], ["Au", "2b", 0.75, 0.25, 0.5], ["P", "2c", 0.25, 0.25, 0.898]]}}, "notes_on_the_results": {"notes": ["Through its 4 P, Sr shares edges with 4 Sr and 4 Fe, and corners with 4 Sr (Sr–P–Sr 121°) and 8 Fe. Through its 4 P, Fe shares edges with 4 Sr and 4 Fe, and corners with 8 Sr and 4 Fe (Fe–P–Fe 114°). That count leaves out Au.", "The formation energy is relative to fcc Sr (ferromagnetic in r²SCAN, unlike the real metal; the moments lower that metal by about 8 meV per Sr atom), ferromagnetic bcc Fe, fcc Au and black P (measured enthalpies usually start from red P or else from white P, which lies higher).", "In its magnetic order, a distortion strains the crystal by up to 0.8%, which is averaged out in the structure that is given."]}, "run_times": {"relaxation_and_ground_state": ["The learned potential PET-OMat, first guess at the structure, which DFT may not use (8 atoms): 8 s on 4 vCPUs (AMD EPYC).", "r²SCAN single point, 17 runs: from 6 s (8 atoms, 300 k-points, light settings) to 44 s (16 atoms, 144 k-points, spin-polarised, light settings) on 4 vCPUs, summing to 5.0 min.", "r²SCAN single point, 15 runs (spin-polarised): from 12 s (16 atoms, 144 k-points, light settings) to 48 s (32 atoms, 72 k-points, light settings) on 16 vCPUs, summing to 5.9 min.", "r²SCAN relaxation (8 atoms, 256 k-points, 5 steps): 19 s on 4 vCPUs (AMD EPYC).", "r²SCAN relaxation, 5 runs (spin-polarised): from 17 s (8 atoms, 256 k-points, 7 steps) to 53 s (16 atoms, 120 k-points, 8 steps) on 16 vCPUs (AMD EPYC), summing to 2.6 min.", "r²SCAN single point (8 atoms, 256 k-points, spin-polarised, light settings): 29 s on 4 vCPUs (Intel Xeon).", "r²SCAN single point (16 atoms, 128 k-points, spin-polarised, light settings): 15 s on 16 vCPUs (AMD EPYC).", "r²SCAN single point with band energies (16 atoms, 294 k-points, bands at 152 k-points, spin-polarised): 39 s on 16 vCPUs (Intel Xeon).", "r²SCAN single point with density of states (16 atoms, 64 k-points, 512-point k-mesh for the density of states, spin-polarised): 28 s on 16 vCPUs (AMD EPYC).", "r²SCAN+SOC single point with density of states (16 atoms, 64 k-points, 512-point k-mesh for the density of states): 96 s on 16 vCPUs (AMD EPYC).", "Together these used 3.4 vCPU-hours."]}}